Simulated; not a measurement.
{"formula": "Tl3(CO3)F", "space_group": "P6_3/m", "property": "phonon spectrum", "method": {"name": "harmonic phonons by finite displacements in r²SCAN", "program": "Our DFT code for the forces and phonopy 4.13 for the interpolation, with our own scripts for the force constants and sums", "known_error": "In our tests of r²SCAN, 11 of 136 crystals with a measured structure had an imaginary mode, and in 7 crystals whose lowest mode was at 20i to 73i cm⁻¹, VASP's lay within 9 cm⁻¹ of it."}, "notes": ["The force constants are from frozen waves at 4 distinct wavevectors, on a superlattice that is at least 12 Å across.", "The LO–TO splitting is from Born charges and ε∞ found by perturbation theory in our DFT code with r²SCAN.", "The optical frequencies at Γ are without the shift of the longitudinal modes.", "The zone's boundary is listed only where a wave doubles the cell.", "The dispersion's lines are in the reciprocal axes of the conventional cell, and run from Γ up to the wave that doubles the primitive cell. A point with * is interpolated, which is least sure for the lowest branches, and can make a real mode imaginary. At ζ = 0 the longitudinal modes have their shift for that direction.", "A negative frequency is an imaginary one.", "The vibrations are calculated without spin–orbit coupling, which can shift them with such heavy atoms.", "The remaining notes are on the crystal's structure and ground state.", "The gap in r²SCAN is typically 20 to 30% too narrow, by our tests.", "With spin–orbit coupling a gap in r²SCAN is usually too narrow, so it needn't be nearer the real one than the gap without."], "caution": "Some of these results are doubtful; see the notes after them.", "structure": {"cell": {"a": 7.516, "c": 6.011}, "sites": [["Tl", "6h", 0.3367, 0.0848, 0.25], ["C", "2c", "1/3", "2/3", 0.25], ["O", "6h", 0.1732, 0.6879, 0.25], ["F", "2b", 0, 0, 0]], "relaxed_in": "r²SCAN", "starting_structure": "a calculated one from the Materials Project"}, "values": {"has_imaginary_modes": true, "most_imaginary_frequency_cm-1": -70, "most_imaginary_at": "M", "highest_frequency_cm-1": 1430, "optical_frequencies_at_gamma_cm-1": [-51, -51, -36, 23, 23, 30, 30, 45, 45, 47, 47, 48, 50, 50, 52, 52, 52, 65, 67, 67, 81, 114, 114, 119, 122, 122, 123, 123, 159, 159, 174, 184, 219, 685, 685, 686, 686, 841, 841, 1057, 1057, 1377, 1377, 1378, 1378], "highest_longitudinal_frequency_at_gamma_cm-1": 1426, "frequencies_at_zone_boundary_cm-1": {"M": [-70, -58, -50, 11, 26, 26, 32, 32, 36, 39, 42, 44, 45, 48, 50, 50, 52, 53, 61, 64, 66, 67, 72, 82, 113, 121, 129, 131, 136, 141, 161, 175, 177, 194, 208, 231, 680, 681, 685, 686, 841, 841, 1057, 1057, 1370, 1384, 1397, 1430], "A": [18, 18, 18, 18, 30, 30, 30, 30, 45, 45, 50, 50, 50, 50, 58, 58, 69, 69, 69, 69, 70, 70, 90, 90, 114, 114, 114, 114, 165, 165, 165, 165, 177, 177, 205, 205, 685, 685, 685, 685, 841, 841, 1057, 1057, 1363, 1363, 1363, 1363], "L": [28, 28, 29, 29, 33, 33, 34, 34, 39, 39, 41, 41, 53, 53, 64, 64, 71, 71, 77, 77, 84, 84, 94, 94, 121, 121, 140, 140, 158, 158, 168, 168, 186, 186, 207, 207, 681, 681, 684, 684, 841, 841, 1057, 1057, 1368, 1368, 1378, 1378]}, "dispersion_cm-1": {"(ζ, 0, 0)": {"ζ = 0": [-51, -51, -36, 0, 0, 0, 23, 23, 30, 30, 45, 45, 47, 48, 50, 50, 52, 52, 52, 52, 65, 67, 67, 81, 114, 119, 122, 122, 123, 123, 142, 159, 174, 184, 219, 243, 685, 685, 686, 689, 841, 841, 1057, 1057, 1377, 1377, 1378, 1426], "ζ = 1/4*": [-62, -56, -42, 7, 17, 28, 29, 30, 34, 37, 40, 43, 44, 45, 46, 49, 54, 55, 58, 60, 66, 67, 70, 80, 109, 120, 123, 126, 127, 140, 157, 161, 180, 186, 214, 237, 682, 684, 685, 688, 841, 841, 1057, 1057, 1371, 1381, 1390, 1428], "ζ = 1/2": [-70, -58, -50, 11, 26, 26, 32, 32, 36, 39, 42, 44, 45, 48, 50, 50, 52, 53, 61, 64, 66, 67, 72, 82, 113, 121, 129, 131, 136, 141, 161, 175, 177, 194, 208, 231, 680, 681, 685, 686, 841, 841, 1057, 1057, 1370, 1384, 1397, 1430]}, "(ζ, ζ, 0)": {"ζ = 0": [-51, -51, -36, 0, 0, 0, 23, 23, 30, 30, 45, 45, 47, 48, 50, 50, 52, 52, 52, 52, 65, 67, 67, 81, 114, 119, 122, 122, 123, 123, 142, 159, 174, 184, 219, 243, 685, 685, 686, 689, 841, 841, 1057, 1057, 1377, 1377, 1378, 1426], "ζ = 1/3*": [-65, -65, -54, 14, 28, 28, 30, 30, 34, 42, 42, 48, 48, 48, 49, 49, 50, 51, 64, 64, 66, 69, 69, 77, 122, 130, 130, 133, 133, 146, 170, 174, 174, 205, 205, 212, 680, 683, 684, 684, 841, 841, 1057, 1057, 1370, 1394, 1394, 1426], "ζ = 1/2": [-70, -58, -50, 11, 26, 26, 32, 32, 36, 39, 42, 44, 45, 48, 50, 50, 52, 53, 61, 64, 66, 67, 72, 82, 113, 121, 129, 131, 136, 141, 161, 175, 177, 194, 208, 231, 680, 681, 685, 686, 841, 841, 1057, 1057, 1370, 1384, 1397, 1430]}, "(0, 0, ζ)": {"ζ = 0": [-51, -51, -36, 0, 0, 0, 23, 23, 30, 30, 45, 45, 47, 47, 48, 50, 50, 52, 52, 52, 65, 67, 81, 108, 114, 114, 122, 122, 123, 123, 159, 159, 174, 184, 193, 219, 685, 685, 686, 686, 841, 842, 1057, 1057, 1377, 1377, 1378, 1378], "ζ = 1/4*": [-15, -15, 21, 21, 23, 23, 27, 37, 37, 40, 40, 42, 47, 47, 52, 54, 57, 57, 60, 68, 72, 72, 77, 106, 114, 114, 116, 116, 132, 132, 170, 170, 175, 181, 196, 215, 685, 685, 686, 686, 841, 842, 1057, 1057, 1370, 1370, 1371, 1371], "ζ = 1/2": [18, 18, 18, 18, 30, 30, 30, 30, 45, 45, 50, 50, 50, 50, 58, 58, 69, 69, 69, 69, 70, 70, 90, 90, 114, 114, 114, 114, 165, 165, 165, 165, 177, 177, 205, 205, 685, 685, 685, 685, 841, 841, 1057, 1057, 1363, 1363, 1363, 1363]}}, "density_of_states": {"bin_width_cm-1": 100, "percent_of_modes": [47, 21, 4, 0, 0, 0, 8, 0, 4, 0, 4, 0, 0, 7, 1], "percent_imaginary": 2.6}, "mean_frequency_cm-1": null, "zero_point_energy_meV_per_atom": null, "vibrational_entropy_J_per_K_mol_atoms": null, "isochoric_heat_capacity_J_per_K_mol_atoms": null}, "ground_state": {"method": "r²SCAN", "program": "our DFT code", "energy_above_hull_meV_per_atom": 6, "magnetic_order": "none"}, "notes_on_the_results": {"notes": ["There are imaginary modes at 2 of the 4 wavevectors that were calculated. The lowest calculated mode is 70i cm⁻¹ at M. It has 81% of its kinetic energy on O and 17% on F, and moves the atoms mostly along c. O moves furthest. So the crystal would distort at 0 K, unless zero-point motion prevents it. Heat can make such a structure stable, which harmonic phonons can't show.", "The sums over the modes don't count as values, since they need every mode to be real. With every imaginary mode, which is 2.6% of all, taken as a real one of the same size, the sums over the zone give a mean frequency of 316 cm⁻¹, a zero-point energy of 58.7 meV per atom, and at 298 K an entropy of 40.4 and a heat capacity of 19.8 J/(K·mol of atoms). The lowest gap in the spectrum runs from 243 to 680 cm⁻¹.", "The remaining notes are on the crystal's structure and ground state.", "The crystal's relaxation began in space group P2_1/m with 16 atoms in the primitive cell, and ended within 0.03 Å of the higher symmetry of space group P6_3/m."]}, "run_times": {"this_property": ["Our DFT code, r²SCAN single point (16 atoms, 72 k-points): 16 s on 4 vCPUs (AMD EPYC).", "Our DFT code, r²SCAN single point, 45 runs: from 8 s (16 atoms, 72 k-points) to 25 s (32 atoms, 36 k-points) on 16 vCPUs (AMD EPYC), summing to 13 min.", "Our DFT code, r²SCAN DFPT permittivity and Born charges with their ground state (16 atoms, 36 k-points, further k-points of its own for the field's response): 34 s on 16 vCPUs (Intel Xeon).", "phonopy, phonon spectrum and thermal properties from given force constants (16 atoms): 5 s on 4 vCPUs (AMD EPYC).", "phonopy, phonon density of states from given force constants (16 atoms): 4 s on 4 vCPUs (AMD EPYC).", "phonopy, phonon dispersion from given force constants (16 atoms): 2 s on 4 vCPUs (AMD EPYC).", "Together these used 3.5 vCPU-hours."]}}